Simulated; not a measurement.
{"formula": "NiCu8", "space_group": "I4/mmm", "property": "relaxed structure and formation energy", "method": {"name": "r²SCAN", "program": "dft", "known_error": "On alloys and other crystals with few anions or none in our tests, it missed measured formation enthalpies by 0.05 eV per atom and volumes by 1.5% on average. Its competing phases and elements may have used any of our builds. Put on one zero, their energies agreed within 0.13 meV per atom in nine of ten, but about one magnetic run in fifty ended in another state."}, "notes": ["A learned potential took the relaxation's first steps, and DFT finished it. No distortion of lower symmetry was looked for, except any that an order of spins or orbitals brings, so the crystal may be unstable against one.", "The hull is built from a list of measured and predicted phases of these elements, in the same method. Most of those were relaxed by a learned potential and then loosely by DFT, which in a few left the potential's cell as it was.", "In our tests the cohesive energies of 22 transition metals missed by 0.4 eV per atom on average, and a compound carries its elements' errors in proportion.", "The states at the Fermi level are averaged over about 0.1 eV.", "A label such as Cu1 counts that element's sites, in the structure's order.", "The formation energy is relative to ferromagnetic fcc Ni and fcc Cu.", "Our list of phases has no other structure of this formula, so none was compared."], "structure": {"cell": {"a": 7.557, "c": 3.56}, "sites": [["Ni", "2a", 0, 0, 0], ["Cu", "8h", 0.3344, 0.3344, 0], ["Cu", "8i", 0.3321, 0, 0]], "relaxed_in": "r²SCAN", "before_relaxation": {"source": "a calculated one from the Alexandria database", "space_group": "I4/mmm", "cell": {"a": 7.644, "c": 3.625}, "sites": [["Ni", "2a", 0, 0, 0], ["Cu", "8h", 0.3344, 0.3344, 0], ["Cu", "8i", 0.3321, 0, 0]]}}, "values": {"formation_energy_eV_per_atom": 0.007, "energy_above_hull_meV_per_atom": 7, "cohesive_energy_eV_per_atom": 3.97, "band_gap_eV": 0.0, "states_at_fermi_level_per_eV_per_atom": 0.31, "unenhanced_sommerfeld_coefficient_mJ_per_K2_per_mol_of_atoms": 0.74, "density_g_per_cm3": 9.26, "volume_Å3_per_atom": 11.29, "magnetic_order": "none", "dimensions_of_bonding": 3, "is_polar": false, "nearest_neighbours_Å": {"Cu–Cu": 2.5, "Ni–Cu": 2.51}, "neighbours": {"Ni": "12 Cu at 2.51 Å [cuboctahedron]", "Cu1": "10 Cu (2 at 2.50, 4 at 2.51 and 4 at 2.53 Å) and 2 Ni at 2.51 Å [cuboctahedron]", "Cu2": "1 Ni at 2.51 Å and 11 Cu (4 at 2.51, 6 at 2.53 and 1 at 2.54 Å) [cuboctahedron]"}, "shortest_distances_of_other_pairs_Å": {"Ni–Ni": 3.56}, "lowest_mixture_of_other_formulas": [{"formula": "Cu", "share_of_atoms": 0.889}, {"formula": "Ni", "share_of_atoms": 0.111}], "energy_above_that_mixture_meV_per_atom": 7}, "notes_on_the_results": {"notes": ["The relaxed crystal is itself among the listed phases, one from Alexandria.", "No lower state came from starting with parallel or opposed spins."]}, "run_times": {"relaxation_and_ground_state": ["The learned potential PET-OMat, first guess at the structure, which DFT may not use (9 atoms): 10 s on 4 vCPUs (AMD EPYC).", "r²SCAN single point, 8 runs: from 8 s (9 atoms, 360 k-points, light settings) to 34 s (18 atoms, 160 k-points, spin-polarised, light settings) on 4 vCPUs (Intel Xeon), summing to 2.1 min.", "r²SCAN single point, 2 runs (18 atoms, spin-polarised, light settings): 15 s (160 k-points) and 23 s (180 k-points) on 16 vCPUs (AMD EPYC).", "r²SCAN relaxation (9 atoms, 375 k-points, 5 steps): 16 s on 4 vCPUs (AMD EPYC).", "r²SCAN single point with band energies (9 atoms, 648 k-points, bands at 229 k-points): 11 s on 16 vCPUs (AMD EPYC).", "Together these used 23 vCPU-minutes."]}}